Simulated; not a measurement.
{"subject": "Diffusion of Si along the coincidence interface of Cu(001) with TiN(001)", "series": ["Solutes and the host's own atoms diffusing along the coincidence interface of Cu(001) with TiN(001), in which the moving element changes", "Diffusion of Si along interfaces of Cu (fcc), in which the liner or cap changes"], "method": "Plane-wave PAW r²SCAN, at a cutoff of 510 eV, with no spin–orbit coupling, zero-point energy, tunnelling or entropy. The periodic cell has 177 sites and one defect, 9.1 Å from its images. Its size is fixed, as are the atoms at its second interface, 15.0 Å away through the Cu and 8.7 Å on the other side. The perfect crystal's cell has 108 sites, and meshes that are about as dense. A learned potential proposed the defect's forms and the hops between them, some of several atoms at once, from 4.5 Å into the Cu, where heights are negative, to 1.0 Å beyond the interface. The guest wasn't tried on the sites of the TiN or inside that, where it may lie lower. An optimiser of ours then relaxed on r²SCAN's forces the forms that might be lowest, and the forms and saddles of the lowest routes, aiming at 0.03 eV/Å, on 5 k-points and with a Gaussian smearing of 0.25 eV. Those runs had no spin. It passed by those of the host's hops that the potential, corrected by the case's DFT results, put about 0.3 eV or more under their route's top. Hops in which atoms pass from site to site in a ring round the cell were left out. Each relaxed hop was traced from end to end, in steps that move no atom by more than about 1 Å, so a short one may have no points but its ends and its top. No frequencies were calculated. Each energy is a single point on 30 k-points, with a search for lower electronic states, extrapolated from a smearing of 0.15 eV. There the program solves a few k-points and interpolates to the rest, and the search's trials take a coarser mesh. The other methods are such single points on r²SCAN's deciding structures, on 30 k-points, scaled to their own volume of Cu: PBEsol (480 eV, lengths × 0.9964) and RPBE (480 eV, lengths × 1.0269). Lengths, charges and moments are r²SCAN's. A route is a chain of hops that carries Si on without end, at least partly along the named direction, and its migration barrier is its highest point over that defect's lowest form. A guest and its vacancy or extra atom travel together, within about half the cell's width, so routes on which they part are left out. Each activation energy counts from the lowest state in its own cell, so where the interface binds the mover it can have a higher one than the crystal and still carry more. An activation energy adds the cost of forming that defect from the lowest state of Si in the same cell, with the host's atoms taken from or given to the perfect crystal.", "known_errors": "In random cases without a gap, a second search, twice as hard and on another potential, changed the easiest direction's value by 0.03 eV on average (2% of the mean value), and by over 0.1 eV in 4 of 32, and the other direction's by 0.02 eV on average (1% of the mean value), and by over 0.1 eV in 3 of 32. In tests, mostly of metals' grain boundaries, a new search in a cell of about twice the area changed the easiest direction's value by 0.15 eV on average (8% of the mean value), and by over 0.1 eV in 7 of 12, and the other direction's by 0.13 eV on average (6% of the mean value), and by over 0.1 eV in 3 of 11. One ordered boundary or interface at 0 K isn't a real one, which is more disordered and has many routes.", "lab_check": "This sort missed its lab check, of activation energies along wires' interfaces. Differences between liners or caps were off by 0.39 eV, or 128% of their measured size. Real liners and caps are often amorphous, and ours are crystals.", "clean_interface": {"method": "r²SCAN", "surface_cells_of_wire_and_partner": [13, 9], "angle_between_their_shortest_lattice_vectors_deg": 33.7, "wire_strain_percent": 0, "partner_principal_strains_percent": [1.5, 1.5], "wire_thickness_A": 15.0, "partner_thickness_A": 8.6, "wire_atoms_in_a_full_layer": 13, "wire_atoms_added_at_the_interface": 1, "wires_outer_layers": [{"atoms": 14, "spacing_from_the_partners_first_layer_A": 2.32}], "pairs_across_the_interface": {"Cu-N": {"shortest_A": 1.99, "within_2.44_A": {"pairs_per_nm2": 7.2, "mean_A": 2.01}}, "Cu-Ti": {"shortest_A": 2.67, "within_3.5_A": {"pairs_per_nm2": 45.7, "mean_A": 2.96}}}, "work_of_separation_J_m2": 1.44, "parted_face": "The faces keep the interface's own arrangement or number of atoms, so they aren't both perfect.", "work_of_adhesion_against_a_perfect_face_J_m2": 1.32, "work_of_parting_one_layer_within_the_wire_J_m2": 2.85, "found_by": "learned potentials' searches over translations and the number of the wire's atoms, with the lowest forms relaxed in r²SCAN. The orientation and termination were chosen, and the interface was kept sharp."}, "in_the_perfect_crystal": [{"defect": "Si on a site", "searched": {"PET-MAD": {"starts": 5, "forms": 1}, "r²SCAN": {"forms": 1}}, "forms": [{"form": "A", "Si": {"neighbours_A": {"Cu": [2.52, 2.52, 2.52, 2.52, 2.52, 2.52, 2.52, 2.52, 2.52, 2.52, 2.52, 2.52]}, "next_atom_beyond_those_A": 3.6, "Voronoi_volume_A3": 11.3, "from_the_nearest_Cu_site_A": 0.0, "Bader_charge_e": 0.1}, "over_the_lowest_form_eV": {"r²SCAN": 0.0}}], "lowest_form_over_the_lowest_state_of_Si_here_eV": {"r²SCAN": 0.0, "PBEsol": 0.0, "RPBE": 0.0}}, {"defect": "Si in place of Cu, with one Cu vacancy", "searched": {"PET-MAD": {"starts": 20, "forms": 6, "paths": 10}, "r²SCAN": {"forms": 3, "paths": 2}}, "forms": [{"form": "A", "Si": {"neighbours_A": {"Cu": [2.48, 2.48, 2.48, 2.48, 2.51, 2.52, 2.52, 2.52, 2.52, 2.52, 2.53]}, "next_atom_beyond_those_A": 3.58, "Voronoi_volume_A3": 11.9, "from_the_nearest_Cu_site_A": 0.01, "Bader_charge_e": 0.1}, "emptiest_Cu_site_before_it_was_emptied": {"neighbours_A": {"Cu": [2.53, 2.53, 2.53, 2.53, 2.53, 2.53, 2.53, 2.53, 2.53, 2.53, 2.53, 2.53]}, "next_atom_beyond_those_A": 3.58, "Voronoi_volume_A3": 11.4}, "nearest_atom_to_that_site_now_A": 2.47, "Si_to_that_A": 2.52, "over_the_lowest_form_eV": {"r²SCAN": 0.0}}, {"form": "B", "Si": {"neighbours_A": {"Cu": [2.5, 2.5, 2.5, 2.5, 2.51, 2.51, 2.52, 2.52, 2.53, 2.53, 2.53, 2.53]}, "next_atom_beyond_those_A": 3.6, "Voronoi_volume_A3": 11.3, "from_the_nearest_Cu_site_A": 0.03, "Bader_charge_e": 0.09}, "emptiest_Cu_site_before_it_was_emptied": {"neighbours_A": {"Cu": [2.53, 2.53, 2.53, 2.53, 2.53, 2.53, 2.53, 2.53, 2.53, 2.53, 2.53, 2.53]}, "next_atom_beyond_those_A": 3.58, "Voronoi_volume_A3": 11.4}, "nearest_atom_to_that_site_now_A": 2.49, "Si_to_that_A": 3.54, "over_the_lowest_form_eV": {"r²SCAN": 0.04}}], "lowest_form_over_the_lowest_state_of_Si_here_eV": {"r²SCAN": 1.04, "PBEsol": 1.14, "RPBE": 0.91}, "main_hops": [{"hop": 1, "between_forms": ["A", "A"], "atoms_that_move_A": [["Cu", 2.42]], "Cu_at_the_top": {"neighbours_A": {"Si": [2.29], "Cu": [2.33, 2.35, 2.36, 2.67, 2.67, 2.76, 2.76]}, "next_atom_beyond_those_A": 3.26, "Voronoi_volume_A3": 14.3, "Bader_charge_e": 0.02}, "top_over_its_two_ends_eV": {"r²SCAN": [0.68, 0.68]}, "top_over_the_lowest_form_eV": {"r²SCAN": 0.68}}, {"hop": 2, "between_forms": ["A", "A"], "atoms_that_move_A": [["Si", 2.52]], "Si_at_the_top": {"neighbours_A": {"Cu": [2.28, 2.29, 2.29, 2.29, 2.72, 2.72, 2.72, 2.72]}, "next_atom_beyond_those_A": 3.33, "Voronoi_volume_A3": 14.1, "Bader_charge_e": 0.31}, "top_over_its_two_ends_eV": {"r²SCAN": [0.77, 0.77]}, "top_over_the_lowest_form_eV": {"r²SCAN": 0.77}}], "lowest_route_in_any_direction": {"hops_in_a_repeat": 4, "repeat_A": 2.53, "highest_hop": 2, "migration_barrier_eV": {"r²SCAN": 0.77, "PBEsol": 0.73, "RPBE": 0.65}}}, {"defect": "Si as an interstitial, or on a site beside an interstitial Cu atom", "not_calculated": "The learned potential put this defect's forms, and any routes that it found, over 1 eV above another's."}], "at_the_interface": [{"defect": "Si on a site", "searched": {"PET-MAD": {"starts": 30, "forms": 14}, "r²SCAN": {"forms": 3}}, "forms": [{"form": "A", "Si": {"height_A": -1.63, "neighbours_A": {"Cu": [2.28, 2.31, 2.36, 2.38, 2.39, 2.43, 2.53, 2.55, 2.84], "Ti": [2.72]}, "next_atom_beyond_those_A": 3.28, "Voronoi_volume_A3": 11.4, "from_the_nearest_Cu_site_A": 0.08, "Bader_charge_e": -0.08}, "over_the_lowest_form_eV": {"r²SCAN": 0.0}}, {"form": "B", "Si": {"height_A": -1.53, "neighbours_A": {"Cu": [2.29, 2.31, 2.35, 2.45, 2.54, 2.54, 2.57, 2.62, 2.88], "Ti": [2.7]}, "next_atom_beyond_those_A": 3.19, "Voronoi_volume_A3": 12.3, "from_the_nearest_Cu_site_A": 0.11, "Bader_charge_e": -0.07}, "over_the_lowest_form_eV": {"r²SCAN": 0.03}}], "lowest_form_over_the_lowest_state_of_Si_here_eV": {"r²SCAN": 0.0, "PBEsol": 0.0, "RPBE": 0.0}}, {"defect": "Si in place of Cu, with one Cu vacancy", "searched": {"PET-MAD": {"starts": 292, "forms": 271, "paths": 671}, "r²SCAN": {"forms": 33, "paths": 25, "further_tops_looked_at": 6}}, "forms": [{"form": "A", "Si": {"height_A": -1.61, "neighbours_A": {"Cu": [2.29, 2.29, 2.37, 2.38, 2.43, 2.43, 2.47, 2.52, 2.83], "Ti": [2.68]}, "next_atom_beyond_those_A": 3.3, "Voronoi_volume_A3": 11.3, "from_the_nearest_Cu_site_A": 0.1, "Bader_charge_e": -0.12}, "emptiest_Cu_site_before_it_was_emptied": {"height_A": -1.56, "neighbours_A": {"Cu": [2.34, 2.36, 2.4, 2.42, 2.43, 2.45, 2.57, 2.57, 2.81], "Ti": [2.69]}, "next_atom_beyond_those_A": 3.22, "Voronoi_volume_A3": 11.8}, "nearest_atom_to_that_site_now_A": 2.06, "Si_to_that_A": 3.29, "over_the_lowest_form_eV": {"r²SCAN": 0.0}}, {"form": "B", "Si": {"height_A": -1.6, "neighbours_A": {"Cu": [2.3, 2.34, 2.36, 2.39, 2.41, 2.41, 2.42, 2.46], "Ti": [2.68]}, "next_atom_beyond_those_A": 3.27, "Voronoi_volume_A3": 11.4, "from_the_nearest_Cu_site_A": 0.26, "Bader_charge_e": -0.11}, "emptiest_Cu_site_before_it_was_emptied": {"height_A": -1.44, "neighbours_A": {"Cu": [2.35, 2.36, 2.41, 2.51, 2.51, 2.59, 2.61, 2.69, 2.81], "Ti": [2.67]}, "next_atom_beyond_those_A": 3.06, "Voronoi_volume_A3": 12.7}, "nearest_atom_to_that_site_now_A": 1.65, "Si_to_that_A": 2.98, "host_atoms_well_off_their_sites": 1, "over_the_lowest_form_eV": {"r²SCAN": 0.02}}, {"form": "C", "Si": {"height_A": -1.6, "neighbours_A": {"Cu": [2.31, 2.32, 2.37, 2.4, 2.41, 2.42, 2.43, 2.5], "Ti": [2.68]}, "next_atom_beyond_those_A": 3.17, "Voronoi_volume_A3": 11.5, "from_the_nearest_Cu_site_A": 0.25, "Bader_charge_e": -0.11}, "emptiest_Cu_site_before_it_was_emptied": {"height_A": -1.44, "neighbours_A": {"Cu": [2.35, 2.36, 2.41, 2.51, 2.51, 2.59, 2.61, 2.69, 2.81], "Ti": [2.67]}, "next_atom_beyond_those_A": 3.06, "Voronoi_volume_A3": 12.7}, "nearest_atom_to_that_site_now_A": 1.63, "Si_to_that_A": 4.55, "host_atoms_well_off_their_sites": 1, "over_the_lowest_form_eV": {"r²SCAN": 0.07}}, {"form": "D", "Si": {"height_A": -1.51, "neighbours_A": {"Cu": [2.29, 2.34, 2.39, 2.42, 2.46, 2.48, 2.5]}, "next_atom_beyond_those_A": 2.8, "Voronoi_volume_A3": 12.8, "from_the_nearest_Cu_site_A": 0.35, "Bader_charge_e": -0.01}, "emptiest_Cu_site_before_it_was_emptied": {"height_A": -3.34, "neighbours_A": {"Cu": [2.34, 2.35, 2.37, 2.39, 2.47, 2.5, 2.56, 2.57, 2.64, 2.65, 2.75]}, "next_atom_beyond_those_A": 3.35, "Voronoi_volume_A3": 11.5}, "nearest_atom_to_that_site_now_A": 2.03, "Si_to_that_A": 2.62, "over_the_lowest_form_eV": {"r²SCAN": 0.28}}, {"form": "E", "Si": {"height_A": -3.09, "neighbours_A": {"Cu": [2.3, 2.39, 2.4, 2.49, 2.5, 2.51, 2.59, 2.59, 2.6, 2.65, 2.73]}, "next_atom_beyond_those_A": 3.51, "Voronoi_volume_A3": 11.9, "from_the_nearest_Cu_site_A": 0.22, "Bader_charge_e": 0.18}, "emptiest_Cu_site_before_it_was_emptied": {"height_A": -1.56, "neighbours_A": {"Cu": [2.34, 2.36, 2.4, 2.42, 2.43, 2.45, 2.57, 2.57, 2.81], "Ti": [2.69]}, "next_atom_beyond_those_A": 3.22, "Voronoi_volume_A3": 11.8}, "nearest_atom_to_that_site_now_A": 1.96, "Si_to_that_A": 2.18, "over_the_lowest_form_eV": {"r²SCAN": 0.33}}, {"form": "F", "Si": {"height_A": -3.12, "neighbours_A": {"Cu": [2.23, 2.26, 2.31, 2.36, 2.4, 2.44, 2.57, 2.65]}, "next_atom_beyond_those_A": 3.07, "Voronoi_volume_A3": 12.3, "from_the_nearest_Cu_site_A": 0.84, "Bader_charge_e": 0.25}, "emptiest_Cu_site_before_it_was_emptied": {"height_A": -1.26, "neighbours_A": {"Cu": [2.4, 2.48, 2.51, 2.51, 2.54, 2.54, 2.54, 2.65, 3.0], "N": [2.57], "Ti": [2.74]}, "next_atom_beyond_those_A": 3.21, "Voronoi_volume_A3": 12.7}, "nearest_atom_to_that_site_now_A": 2.05, "Si_to_that_A": 2.05, "over_the_lowest_form_eV": {"r²SCAN": 0.52}}], "lowest_form_over_the_lowest_state_of_Si_here_eV": {"r²SCAN": 0.21, "PBEsol": 0.21, "RPBE": 0.25}, "main_hops": [{"hop": 1, "between_forms": ["D", "F"], "atoms_that_move_A": [["Si", 1.96]], "Si_at_the_top": {"height_A": -2.42, "neighbours_A": {"Cu": [2.23, 2.23, 2.27, 2.3, 2.31, 2.42]}, "next_atom_beyond_those_A": 3.02, "Voronoi_volume_A3": 13.6, "Bader_charge_e": 0.28}, "top_over_its_two_ends_eV": {"r²SCAN": [0.45, 0.21]}, "top_over_the_lowest_form_eV": {"r²SCAN": 0.73}}, {"hop": 2, "between_forms": ["one that isn't listed", "one that isn't listed"], "atoms_that_move_A": [["Cu", 1.7], ["Cu", 1.67], ["Cu", 1.19]], "Cu_at_the_top": {"height_A": -1.29, "neighbours_A": {"Cu": [2.36, 2.42, 2.48, 2.52, 2.62, 2.63, 2.64, 2.78], "Ti": [2.69], "N": [2.92, 2.95]}, "next_atom_beyond_those_A": 3.11, "Voronoi_volume_A3": 13.1, "Bader_charge_e": -0.12}, "top_over_the_lowest_form_eV": {"r²SCAN": 0.82}}, {"hop": 3, "between_forms": ["E", "E"], "atoms_that_move_A": [["Cu", 2.23], ["Cu", 2.21]], "Cu_at_the_top": {"height_A": -1.58, "neighbours_A": {"Si": [2.32], "Cu": [2.35, 2.41, 2.45, 2.49, 2.49, 2.53, 2.63, 2.77], "Ti": [2.68]}, "next_atom_beyond_those_A": 3.37, "Voronoi_volume_A3": 12.3, "Bader_charge_e": -0.32}, "top_over_its_two_ends_eV": {"r²SCAN": [0.54, 0.54]}, "top_over_the_lowest_form_eV": {"r²SCAN": 0.87}}], "lowest_route_along_[110]": {"hops_in_a_repeat": 27, "repeat_A": {"[110]": 5.06, "[-110]": 7.58}, "highest_hop": 3, "migration_barrier_eV": {"r²SCAN": 0.87, "PBEsol": 0.84, "RPBE": 0.72}}, "lowest_route_along_[-110]": {"hops_in_a_repeat": 27, "repeat_A": {"[110]": 5.06, "[-110]": 7.58}, "highest_hop": 3, "migration_barrier_eV": {"r²SCAN": 0.87, "PBEsol": 0.84, "RPBE": 0.72}}}, {"defect": "Si as an interstitial, or on a site beside an interstitial Cu atom", "searched": {"PET-MAD": {"starts": 248, "forms": 63, "paths": 412}, "r²SCAN": {"forms": 6, "paths": 5, "further_tops_looked_at": 2}}, "forms": [{"form": "A", "Si": {"height_A": -1.53, "neighbours_A": {"Cu": [2.26, 2.26, 2.29, 2.29, 2.59, 2.59, 2.63, 2.63], "Ti": [2.66]}, "next_atom_beyond_those_A": 3.24, "Voronoi_volume_A3": 12.1, "from_the_nearest_Cu_site_A": 1.3, "Bader_charge_e": 0.1}, "host_atoms_well_off_their_sites": 2, "over_the_lowest_form_eV": {"r²SCAN": 0.0}}, {"form": "B", "Si": {"height_A": -1.58, "neighbours_A": {"Cu": [2.19, 2.28, 2.33, 2.38, 2.39, 2.4, 2.49, 2.66], "Ti": [2.71]}, "next_atom_beyond_those_A": 3.0, "Voronoi_volume_A3": 11.2, "from_the_nearest_Cu_site_A": 0.63, "Bader_charge_e": 0.04}, "Cu_atom_farthest_off_a_site": {"height_A": -1.45, "neighbours_A": {"Cu": [2.3, 2.31, 2.35, 2.35, 2.58, 2.59, 2.62, 2.66], "Ti": [2.59]}, "next_atom_beyond_those_A": 3.17, "Voronoi_volume_A3": 12.3, "from_the_nearest_Cu_site_A": 1.25}, "Si_to_that_A": 4.33, "host_atoms_well_off_their_sites": 3, "over_the_lowest_form_eV": {"r²SCAN": 0.03}}, {"form": "C", "Si": {"height_A": -3.69, "neighbours_A": {"Cu": [2.17, 2.28, 2.32, 2.33, 2.35, 2.37, 2.53, 2.53, 2.65]}, "next_atom_beyond_those_A": 2.93, "Voronoi_volume_A3": 10.7, "from_the_nearest_Cu_site_A": 1.16, "Bader_charge_e": 0.36}, "host_atoms_well_off_their_sites": 1, "over_the_lowest_form_eV": {"r²SCAN": 0.5}}, {"form": "D", "Si": {"height_A": -3.11, "neighbours_A": {"Cu": [2.25, 2.35, 2.39, 2.4, 2.44, 2.45, 2.46, 2.56, 2.64, 2.64]}, "next_atom_beyond_those_A": 3.18, "Voronoi_volume_A3": 11.2, "from_the_nearest_Cu_site_A": 0.67, "Bader_charge_e": 0.17}, "Cu_atom_farthest_off_a_site": {"height_A": -3.0, "neighbours_A": {"Cu": [2.28, 2.3, 2.35, 2.36, 2.38, 2.41, 2.56, 2.66, 2.79, 2.91], "Si": [2.45]}, "next_atom_beyond_those_A": 3.29, "Voronoi_volume_A3": 10.9, "from_the_nearest_Cu_site_A": 1.31}, "Si_to_that_A": 2.45, "host_atoms_well_off_their_sites": 2, "over_the_lowest_form_eV": {"r²SCAN": 0.8}}], "lowest_form_over_the_lowest_state_of_Si_here_eV": {"r²SCAN": 0.31, "PBEsol": 0.35, "RPBE": 0.17}, "main_hops": [{"hop": 1, "between_forms": ["D", "A"], "atoms_that_move_A": [["Si", 2.76], ["Cu", 1.75], ["Cu", 1.07]], "Si_at_the_top": {"height_A": -2.65, "neighbours_A": {"Cu": [2.19, 2.22, 2.26, 2.27, 2.29, 2.3, 2.31]}, "next_atom_beyond_those_A": 3.06, "Voronoi_volume_A3": 11.1, "Bader_charge_e": 0.43}, "top_over_its_two_ends_eV": {"r²SCAN": [0.26, 1.05]}, "top_over_the_lowest_form_eV": {"r²SCAN": 1.05}}, {"hop": 2, "between_forms": ["one that isn't listed", "one that isn't listed"], "atoms_that_move_A": [["Si", 2.67], ["Cu", 0.98], ["Cu", 0.98]], "Si_at_the_top": {"height_A": -2.27, "neighbours_A": {"Cu": [2.19, 2.19, 2.22, 2.22, 2.24, 2.24, 2.54]}, "next_atom_beyond_those_A": 3.11, "Voronoi_volume_A3": 11.0, "Bader_charge_e": 0.54}, "top_over_the_lowest_form_eV": {"r²SCAN": 1.08}}, {"hop": 3, "between_forms": ["one that isn't listed", "one that isn't listed"], "atoms_that_move_A": [["Cu", 3.0], ["Si", 1.35], ["Cu", 1.13], ["Cu", 0.91]], "Si_at_the_top": {"height_A": -2.5, "neighbours_A": {"Cu": [2.21, 2.26, 2.33, 2.35, 2.37, 2.43, 2.53, 2.55]}, "next_atom_beyond_those_A": 3.08, "Voronoi_volume_A3": 11.7, "Bader_charge_e": 0.32}, "top_over_the_lowest_form_eV": {"r²SCAN": 1.1}}, {"hop": 4, "between_forms": ["D", "C"], "atoms_that_move_A": [["Si", 1.79], ["Cu", 1.79], ["Cu", 0.99], ["Cu", 0.9], ["Cu", 0.81]], "Si_at_the_top": {"height_A": -3.25, "neighbours_A": {"Cu": [2.15, 2.2, 2.23, 2.37, 2.37, 2.43, 2.46, 2.63]}, "next_atom_beyond_those_A": 2.84, "Voronoi_volume_A3": 10.7, "Bader_charge_e": 0.41}, "top_over_its_two_ends_eV": {"r²SCAN": [0.33, 0.63]}, "top_over_the_lowest_form_eV": {"r²SCAN": 1.13}}], "lowest_route_along_[110]": {"hops_in_a_repeat": 9, "repeat_A": {"[110]": 7.58, "[-110]": 5.05}, "highest_hop": 4, "migration_barrier_eV": {"r²SCAN": 1.13, "PBEsol": 1.1, "RPBE": 0.91}}, "lowest_route_along_[-110]": {"hops_in_a_repeat": 9, "repeat_A": {"[110]": 7.58, "[-110]": 5.05}, "highest_hop": 4, "migration_barrier_eV": {"r²SCAN": 1.13, "PBEsol": 1.1, "RPBE": 0.91}}}], "result": {"in the perfect crystal": {"carried_in_r²SCAN_by": "Si in place of Cu, with one Cu vacancy", "activation_energy_eV": {"r²SCAN": 1.81, "PBEsol": 1.87, "RPBE": 1.56}}, "along [110]": {"carried_in_r²SCAN_by": "Si in place of Cu, with one Cu vacancy", "activation_energy_eV": {"r²SCAN": 1.08, "PBEsol": 1.05, "RPBE": 0.97}}, "along [-110]": {"carried_in_r²SCAN_by": "Si in place of Cu, with one Cu vacancy", "activation_energy_eV": {"r²SCAN": 1.08, "PBEsol": 1.05, "RPBE": 0.97}}, "segregation_energy_eV_negative_if_bound": {"r²SCAN": -0.34, "PBEsol": -0.28, "RPBE": -0.34}, "easiest_top_over_the_lowest_state_in_the_perfect_crystal_eV": {"r²SCAN": 0.73, "PBEsol": 0.77, "RPBE": 0.63}, "easiest_direction_less_the_perfect_crystal_eV": {"r²SCAN": -0.74, "PBEsol": -0.82, "RPBE": -0.59}, "agreement": "The methods agree on the sign. In r²SCAN, PBEsol and RPBE the activation energy is lower along the interface. They span 0.23 eV, or 28% of the largest.", "with_the_segregation_energy_counted": {"about": "That difference plus the segregation energy is the change in the activation energy of the flux of Si, while it's dilute and in equilibrium with the perfect crystal. A strongly bound one soon fills its sites, and then gains less.", "easiest_direction_less_the_perfect_crystal_eV": {"r²SCAN": -1.08, "PBEsol": -1.09, "RPBE": -0.93}, "agreement": "The methods agree on the sign. In r²SCAN, PBEsol and RPBE that flux has a lower activation energy along the interface. They span 0.16 eV, or 15% of the largest."}, "log10_rates": {"about": "The common logarithm of (kT/h) exp(−E/kT), per second, with that activation energy as E. The prefactor is assumed, and entropies and correlation are left out, so it may be off by a few powers of ten.", "at_100_C": {"easiest direction": {"r²SCAN": -1.7, "PBEsol": -1.3, "RPBE": -0.2, "spread": 1.5}, "perfect crystal": {"r²SCAN": -11.6, "PBEsol": -12.4, "RPBE": -8.2, "spread": 4.2}}, "at_400_C": {"easiest direction": {"r²SCAN": 5.1, "PBEsol": 5.3, "RPBE": 5.9, "spread": 0.8}, "perfect crystal": {"r²SCAN": -0.4, "PBEsol": -0.9, "RPBE": 1.5, "spread": 2.4}}}}, "structures": {"of": "Si in place of Cu, with one Cu vacancy, at the interface, relaxed in r²SCAN", "cell_A": [[-7.5849, 5.0566, 0.0], [-5.0566, -7.5849, 0.0], [3.7924, -2.5283, 23.6599]], "interface_at_z_A": 11.83, "symbols": "Ti N Ti N Ti N Ti N Ti N Ti N Ti N Ti N Ti N Cu Cu Cu Cu Cu Cu Cu Cu Cu Cu Cu Cu Cu Ti N Ti N Ti N Ti N Ti N Ti N Ti N Ti N Ti N Ti N Ti N Ti N Ti N Ti N Ti N Ti N Ti N Ti N Ti N Ti N Ti N Ti N Ti N Ti N Ti N Ti N Ti N Cu Cu Cu Cu Cu Cu Cu Cu Cu Cu Cu Cu Cu Cu Cu Cu Cu Cu Cu Cu Cu Cu Cu Cu Cu Cu Cu Cu Cu Cu Cu Cu Cu Cu Cu Cu Cu Cu Cu Cu Cu Cu Cu Cu Cu Cu Cu Cu Cu Cu Cu Cu Cu Cu Cu Cu Cu Cu Cu Cu Cu Cu Cu Cu Cu Cu Cu Cu Cu Cu Cu Cu Cu Cu Cu Cu Cu Cu Cu Cu Cu Cu Cu Cu Cu Cu Cu Cu Cu Cu Si", "lowest_form_A": [[10.54, 2.14, 19.23], [12.64, 2.53, 19.19], [7.21, -2.96, 19.23], [9.26, -2.53, 19.24], [8.89, -0.43, 19.23], [10.96, -0.0, 19.24], [13.02, 0.43, 19.23], [10.11, -6.74, 19.23], [9.68, -4.68, 19.23], [11.78, -4.2, 19.31], [11.34, -2.1, 19.23], [13.5, -1.66, 19.32], [8.01, 3.84, 19.24], [10.11, 4.21, 19.23], [4.63, -1.31, 19.24], [6.72, -0.87, 19.32], [6.32, 1.26, 19.27], [8.45, 1.66, 19.31], [6.32, 1.26, 21.86], [13.81, -1.35, 21.41], [8.88, -1.25, 21.75], [8.76, 1.35, 21.41], [8.83, 3.83, 21.75], [11.39, -6.36, 21.75], [11.34, -1.28, 21.75], [11.37, 1.24, 21.68], [6.3, -3.79, 21.67], [6.41, -1.18, 21.41], [13.93, 1.26, 21.67], [8.85, -3.77, 21.68], [11.46, -3.88, 21.41], [4.27, 0.85, 12.95], [6.32, 1.25, 13.0], [5.91, 3.34, 13.02], [8.02, 3.78, 13.02], [2.53, -1.62, 12.99], [4.63, -1.28, 13.0], [6.74, -0.84, 13.0], [8.84, -0.44, 12.97], [8.37, 1.67, 12.99], [10.54, 2.1, 12.98], [10.13, 4.12, 13.0], [7.16, -2.95, 12.98], [9.28, -2.58, 13.0], [11.37, -2.12, 12.93], [10.95, 0.01, 12.9], [13.08, 0.4, 12.98], [12.63, 2.52, 13.01], [9.66, -4.64, 12.91], [6.31, 1.25, 15.11], [8.42, 1.68, 15.05], [8.01, 3.8, 15.07], [10.11, 4.2, 15.03], [4.64, -1.27, 15.06], [6.74, -0.85, 15.05], [8.86, -0.43, 15.06], [10.95, -0.01, 15.02], [10.53, 2.07, 15.08], [12.64, 2.52, 15.03], [7.16, -2.95, 15.06], [9.27, -2.54, 15.01], [11.38, -2.1, 15.06], [5.9, 3.36, 15.05], [13.05, 0.41, 15.06], [2.53, -1.69, 15.02], [9.71, -4.64, 15.07], [4.22, 0.84, 15.04], [8.42, 1.68, 17.18], [10.53, 2.1, 17.19], [10.12, 4.2, 17.16], [7.17, -2.95, 17.18], [6.74, -0.84, 17.18], [8.85, -0.43, 17.19], [10.95, 0.0, 17.16], [13.06, 0.42, 17.18], [12.64, 2.52, 17.15], [9.69, -4.64, 17.18], [9.28, -2.54, 17.14], [11.38, -2.11, 17.18], [13.48, -1.7, 17.18], [8.0, 3.79, 17.2], [10.11, -6.74, 17.16], [4.64, -1.27, 17.19], [11.8, -4.22, 17.18], [6.32, 1.26, 17.23], [7.58, 2.56, 23.44], [15.13, -0.02, 23.44], [10.09, 0.03, 23.45], [10.1, 2.51, 23.41], [5.09, -2.5, 23.44], [12.64, -5.08, 23.44], [12.66, -0.01, 23.41], [12.64, 2.53, 23.43], [7.56, -2.51, 23.4], [7.61, 0.01, 23.44], [10.13, -5.03, 23.4], [10.13, -2.55, 23.45], [12.61, -2.53, 23.44], [5.06, 6.33, 1.56], [7.57, -3.79, 1.57], [7.59, 3.79, 1.56], [2.52, -1.26, 1.56], [2.54, 1.28, 1.58], [10.11, -1.25, 1.57], [10.11, 3.8, 1.56], [5.05, -1.25, 1.56], [5.06, 1.26, 1.57], [5.05, 3.81, 1.58], [7.59, -1.26, 1.58], [7.58, 1.28, 1.58], [10.1, 1.26, 1.58], [6.32, 5.07, 3.36], [1.26, 0.01, 3.36], [8.86, 2.55, 3.38], [8.84, 5.07, 3.35], [3.78, 0.0, 3.36], [3.79, 2.54, 3.37], [11.37, 2.53, 3.37], [6.31, -2.52, 3.36], [6.31, 0.01, 3.37], [6.32, 2.54, 3.38], [8.85, -2.52, 3.36], [8.84, 0.02, 3.38], [11.38, 0.02, 3.38], [2.53, -1.26, 5.18], [2.52, 1.26, 5.16], [10.11, 3.83, 5.17], [5.03, -1.26, 5.17], [5.03, 1.27, 5.16], [5.06, 3.82, 5.16], [7.58, -3.78, 5.14], [7.56, -1.27, 5.15], [7.58, 1.29, 5.16], [7.59, 3.84, 5.16], [10.11, -1.25, 5.15], [10.13, 1.29, 5.19], [12.67, 1.28, 5.17], [3.75, -0.0, 6.99], [3.76, 2.56, 6.94], [6.29, -2.52, 7.01], [6.3, -0.01, 6.91], [6.3, 2.58, 6.92], [6.37, 5.09, 7.03], [8.8, -2.54, 6.94], [8.84, -0.04, 6.91], [8.85, 2.6, 6.92], [8.85, 5.08, 7.06], [11.43, 0.01, 6.95], [11.42, 2.61, 6.94], [8.86, -5.06, 6.99], [5.06, 1.38, 8.64], [5.03, 3.87, 8.85], [7.59, -1.34, 8.82], [7.57, 1.19, 8.61], [7.57, 3.7, 8.74], [2.6, -1.44, 9.25], [10.04, -1.31, 8.75], [10.14, 1.36, 8.51], [10.04, 3.99, 9.19], [5.07, -1.16, 8.73], [12.75, 1.33, 8.8], [7.57, -3.79, 8.81], [10.05, -3.75, 8.72], [6.31, 2.46, 10.46], [13.29, 0.26, 10.98], [8.82, -0.56, 10.94], [8.9, 1.98, 10.4], [4.72, -1.72, 11.05], [3.88, 0.41, 10.39], [11.43, 2.45, 10.56], [7.12, -2.72, 10.96], [6.41, 0.01, 10.44], [8.98, -4.76, 10.72], [11.38, -2.18, 10.88], [8.01, 4.13, 11.06], [11.03, 0.13, 10.22]], "top_of_the_easiest_route_A": [[10.54, 2.14, 19.23], [12.64, 2.53, 19.19], [7.21, -2.96, 19.23], [9.26, -2.53, 19.24], [8.89, -0.43, 19.23], [10.96, -0.0, 19.24], [13.02, 0.43, 19.23], [10.11, -6.74, 19.23], [9.68, -4.68, 19.23], [11.78, -4.2, 19.31], [11.34, -2.1, 19.23], [13.5, -1.66, 19.32], [8.01, 3.84, 19.24], [10.11, 4.21, 19.23], [4.63, -1.31, 19.24], [6.72, -0.87, 19.32], [6.32, 1.26, 19.27], [8.45, 1.66, 19.31], [6.32, 1.26, 21.86], [13.81, -1.35, 21.41], [8.88, -1.25, 21.75], [8.76, 1.35, 21.41], [8.83, 3.83, 21.75], [11.39, -6.36, 21.75], [11.34, -1.28, 21.75], [11.37, 1.24, 21.68], [6.3, -3.79, 21.67], [6.41, -1.18, 21.41], [13.93, 1.26, 21.67], [8.85, -3.77, 21.68], [11.46, -3.88, 21.41], [4.28, 0.83, 12.96], [6.33, 1.24, 13.0], [5.91, 3.34, 13.01], [8.02, 3.77, 13.01], [2.53, -1.62, 12.98], [4.64, -1.29, 13.0], [6.79, -0.84, 13.01], [8.84, -0.43, 12.99], [8.39, 1.64, 13.0], [10.55, 2.09, 12.95], [10.12, 4.11, 13.01], [7.16, -2.96, 13.01], [9.28, -2.58, 12.98], [11.39, -2.14, 12.97], [10.91, -0.0, 12.93], [13.08, 0.39, 12.97], [12.63, 2.5, 13.0], [9.67, -4.65, 12.92], [6.32, 1.25, 15.11], [8.43, 1.67, 15.05], [8.01, 3.8, 15.07], [10.12, 4.19, 15.04], [4.64, -1.28, 15.06], [6.75, -0.86, 15.06], [8.87, -0.45, 15.08], [10.96, -0.02, 15.01], [10.53, 2.07, 15.08], [12.64, 2.51, 15.03], [7.16, -2.96, 15.07], [9.28, -2.55, 15.02], [11.38, -2.12, 15.06], [5.9, 3.36, 15.05], [13.06, 0.4, 15.05], [2.53, -1.69, 15.02], [9.71, -4.65, 15.07], [4.22, 0.83, 15.04], [8.42, 1.68, 17.18], [10.53, 2.1, 17.19], [10.12, 4.2, 17.16], [7.17, -2.96, 17.19], [6.74, -0.84, 17.18], [8.85, -0.43, 17.2], [10.95, 0.0, 17.16], [13.06, 0.41, 17.18], [12.64, 2.52, 17.15], [9.7, -4.64, 17.18], [9.28, -2.55, 17.15], [11.38, -2.12, 17.18], [13.48, -1.7, 17.18], [8.0, 3.78, 17.2], [10.11, -6.74, 17.16], [4.64, -1.27, 17.19], [11.8, -4.22, 17.18], [6.32, 1.26, 17.23], [7.57, 2.56, 23.44], [15.13, -0.01, 23.44], [10.09, 0.04, 23.44], [10.09, 2.51, 23.4], [5.09, -2.49, 23.43], [12.64, -5.07, 23.44], [12.66, -0.0, 23.4], [12.64, 2.54, 23.42], [7.56, -2.5, 23.4], [7.61, 0.01, 23.44], [10.13, -5.02, 23.4], [10.13, -2.55, 23.44], [12.61, -2.52, 23.44], [5.06, 6.35, 1.55], [7.57, -3.77, 1.56], [7.58, 3.81, 1.55], [2.52, -1.25, 1.54], [2.53, 1.29, 1.57], [10.11, -1.24, 1.57], [10.11, 3.82, 1.55], [5.04, -1.24, 1.55], [5.05, 1.27, 1.56], [5.04, 3.82, 1.57], [7.58, -1.25, 1.58], [7.57, 1.3, 1.57], [10.09, 1.28, 1.58], [6.32, 5.1, 3.34], [1.26, 0.03, 3.34], [8.85, 2.58, 3.36], [8.83, 5.1, 3.34], [3.77, 0.02, 3.35], [3.79, 2.55, 3.36], [11.37, 2.56, 3.35], [6.3, -2.49, 3.35], [6.3, 0.03, 3.36], [6.31, 2.57, 3.36], [8.84, -2.51, 3.36], [8.83, 0.04, 3.37], [11.38, 0.04, 3.36], [2.51, -1.23, 5.19], [2.51, 1.27, 5.16], [10.1, 3.86, 5.14], [5.0, -1.24, 5.16], [5.02, 1.29, 5.15], [5.07, 3.85, 5.14], [7.58, -3.76, 5.12], [7.54, -1.25, 5.13], [7.56, 1.33, 5.13], [7.58, 3.88, 5.15], [10.11, -1.23, 5.12], [10.13, 1.33, 5.15], [12.67, 1.31, 5.16], [3.72, 0.03, 7.03], [3.79, 2.58, 6.92], [6.25, -2.52, 6.97], [6.26, 0.02, 6.87], [6.3, 2.62, 6.89], [6.34, 5.13, 7.05], [8.79, -2.54, 6.9], [8.82, 0.06, 6.83], [8.85, 2.65, 6.9], [8.82, 5.12, 7.06], [11.45, 0.08, 6.92], [11.43, 2.64, 6.92], [8.86, -5.03, 7.05], [5.08, 1.37, 8.64], [5.01, 3.87, 8.85], [7.57, -1.28, 8.64], [7.55, 1.24, 8.55], [7.54, 3.73, 8.75], [2.56, -1.42, 9.25], [10.14, 1.43, 8.5], [10.01, 3.98, 9.22], [5.07, -1.18, 8.73], [12.7, 1.36, 8.86], [7.5, -3.77, 8.84], [10.04, -3.56, 8.81], [6.32, 2.42, 10.46], [13.25, 0.24, 10.97], [10.88, 0.05, 10.24], [8.84, 1.91, 10.4], [4.72, -1.71, 11.06], [3.88, 0.4, 10.37], [11.31, 2.38, 10.66], [7.0, -2.82, 11.01], [6.51, -0.05, 10.4], [8.94, -4.7, 10.72], [9.06, -1.63, 10.49], [11.46, -2.23, 10.95], [8.01, 4.11, 11.06], [10.07, -1.16, 8.43]]}, "run_times": ["search for forms and paths on the learned potential PET-MAD, 24 runs (107 to 178 atoms): 3 to 3,763 s each on 8 vCPUs (AMD EPYC, Intel Xeon).", "search for forms and paths on the learned potential PET-MAD, 2 runs (176 to 178 atoms): 5,467 to 5,739 s each on 16 vCPUs (AMD EPYC, Intel Xeon).", "force constants on the learned potential PET-MAD, from which DFT's optimiser starts, 26 runs (176 to 178 atoms): 51 to 304 s each on 8 vCPUs (AMD EPYC, Intel Xeon).", "r²SCAN relaxations of forms, paths and saddles in the DFT code, 30 runs (176 to 178 atoms): 11 to 149 s each on one H100.", "r²SCAN single point, with a search for lower electronic states, in the DFT code, 25 runs (107 to 178 atoms): 37 to 115 s each on one H100.", "PBEsol stresses of the perfect crystal, for its lattice, in the DFT code (1 atoms): 4 s on 16 vCPUs (AMD EPYC).", "PBEsol single point, with a search for lower electronic states, in the DFT code, 15 runs (107 to 178 atoms): 22 to 50 s each on one H100.", "RPBE stresses of the perfect crystal, for its lattice, in the DFT code (1 atoms): 5 s on 16 vCPUs (AMD EPYC).", "RPBE single point, with a search for lower electronic states, in the DFT code, 15 runs (107 to 178 atoms): 24 to 65 s each on one H100.", "r²SCAN single point, with a search for lower electronic states, in the DFT code (177 atoms): 82 s on one H200.", "PBEsol single point, with a search for lower electronic states, in the DFT code (177 atoms): 43 s on one H200.", "RPBE single point, with a search for lower electronic states, in the DFT code (177 atoms): 40 s on one H200.", "r²SCAN relaxations of forms, paths and saddles in the DFT code, 5 runs (107 to 108 atoms): 270 to 442 s each on 8 vCPUs (AMD EPYC 9755, Intel Xeon 6975P-C)."]}